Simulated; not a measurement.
{"formula": "ZnS", "space_group": "P6_3mc", "property": "Raman spectrum", "method": {"name": "harmonic modes at Γ, from force constants, Born charges and Raman tensors by perturbation theory in r²SCAN, with Placzek's formula for a powder's areas at 532 nm and 300 K, off resonance", "program": "The DFT code, with our own scripts for the modes, their symmetries and their areas", "known_error": "In our tests on 40 insulators, half of 110 measured Raman lines were met within 1.4%, and nine in ten within 7%; the line of largest area was the one that is measured strongest in 8 of 10 crystals (whose spectra we took from memory), and no efficiency was set against a measured one."}, "notes": ["Strongest means of largest area. Widths aren't calculated, and a narrow line may stand taller.", "Only a few kinds of bond are examined in naming a mode's motion, so it may also stretch others.", "Polar modes are given at their transverse frequencies, with only the Raman area that is scattered within about 15 cm⁻¹ of those. Their longitudinal and oblique waves scatter at other frequencies, and are left out of the lines, the total and the shares.", "The remaining notes are on the crystal's structure and ground state.", "The gap in r²SCAN is typically 20 to 30% too narrow, by our tests."], "caution": "Some of these results are doubtful; see the notes after them.", "values": {"lines_allowed_by_symmetry": 4, "strongest_line_cm-1": 282, "strongest_line_percent_of_area": 45, "strongest_line_efficiency_1e-9_per_cm_per_sr": 18, "total_efficiency_1e-9_per_cm_per_sr": 39, "lines": [{"frequency_cm-1": 72, "symmetry": "E2", "area_percent_of_strongest": 30, "kinetic_energy_and_motion": "Zn 75%, S 25%"}, {"frequency_cm-1": 271, "symmetry": "A1", "area_percent_of_strongest": 39, "kinetic_energy_and_motion": "S 67%, Zn 33%; stretches Zn–S"}, {"frequency_cm-1": 275, "symmetry": "E1", "area_percent_of_strongest": 53, "kinetic_energy_and_motion": "S 67%, Zn 33%; stretches Zn–S"}, {"frequency_cm-1": 282, "symmetry": "E2", "area_percent_of_strongest": 100, "kinetic_energy_and_motion": "S 75%, Zn 25%; stretches Zn–S"}], "optical_modes_by_where_symmetry_allows_them": {"Raman": "2E2", "Raman and infrared": "A1 + E1", "neither Raman nor infrared": "2B1"}, "mean_electronic_permittivity": 5.38}, "measured": ["Measured on ZnS (phase not stated): electronic permittivity 5.", "Measured on ZnS (zincblende, F-43m): electronic permittivity 5.", "Measured on ZnS (zincblende, F-43m): electronic permittivity 5.35."], "structure": {"cell": {"a": 3.806, "c": 6.245}, "sites": [["Zn", "2b", "1/3", "2/3", 0], ["S", "2b", "1/3", "2/3", 0.3743]], "relaxed_in": "r²SCAN", "starting_structure": "a measured one from the Crystallography Open Database"}, "ground_state": {"method": "r²SCAN", "program": "dft", "energy_above_hull_meV_per_atom": 0, "magnetic_order": "none"}, "notes_on_the_results": {"notes": ["With a least direct gap of only 2.78 eV in r²SCAN, the Raman strengths are rough, and in our test a gap of 1.2 eV gave ZnO the wrong strongest line. They grow fast as a gap narrows, so any error in the gap shows in them, and a laser of 2.33 eV that is near the real gap, or above it, gives other strengths, by resonance.", "A separate calculation of its harmonic spectrum, by frozen waves, found no imaginary mode at its own wavevectors."]}, "run_times": {"this_property": ["r²SCAN DFPT Γ-point phonons, permittivity and Born charges with their ground state (4 atoms, 245 k-points, further k-points of its own for the field's response): 39 s on 4 vCPUs (Intel Xeon Platinum 8488C).", "r²SCAN DFPT Raman tensors and χ⁽²⁾ with their ground state (4 atoms, 144 k-points, 486-point k-mesh for the density and further k-points of its own for the field's response): 32 s on 16 vCPUs (AMD EPYC).", "Together these used 11 vCPU-minutes."]}}